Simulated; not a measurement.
{"formula": "SrPdSn", "space_group": "Pnma", "property": "electric field gradients and quadrupole couplings", "method": {"name": "r²SCAN", "program": "our DFT code", "known_error": "In our tests on 74 crystals, 83 quadrupole couplings of various elements lay typically 10% from the measured ones, and within 25% four times in five, though small ones can be far off."}, "notes": ["The gradients are for atoms at rest. Vzz is the tensor's principal value of largest size. A coupling is the size of eQVzz/h, for the isotope's tabulated quadrupole moment Q (Stone, IAEA, INDC(NDS)-0833, 2021).", "Spin–orbit coupling is left out, which can move the gradients at and beside Sn. In our tests it moved some heavy elements' by next to nothing, and Bi's in Bi₂Se₃ by over half.", "The gradient at Pd is what is left of large parts that cancel. In our repeats of gradients over 0.3 × 10²¹ V/m² that passed our other checks, our DFT code's and VASP's sizes differed by over a quarter at 3 of 36 sites of Pd and 12 of 55 of Pt."], "caution": "Some of these results are doubtful; see the notes after them.", "values": {"sites": {"Sr": {"Vzz_1e21_V_per_m2": 2.99, "asymmetry": 0.28, "isotope": "87Sr", "quadrupole_coupling_size_MHz": 22.0, "highest_NQR_line_MHz": 3.65}, "Pd": {"Vzz_1e21_V_per_m2": 7.89, "asymmetry": 0.18, "Vzz_axis": "at 41° to its shortest bond (to Sn)", "isotope": "105Pd", "quadrupole_coupling_size_MHz": 126, "highest_NQR_line_MHz": 37.6}, "Sn": {"Vzz_1e21_V_per_m2": -9.84, "asymmetry": 0.79}}}, "structure": {"cell": {"a": 7.704, "b": 4.782, "c": 8.077}, "sites": [["Sr", "4c", 0.0229, 0.25, 0.1824], ["Pd", "4c", 0.301, 0.25, 0.8935], ["Sn", "4c", 0.1618, 0.25, 0.5749]], "relaxed_in": "r²SCAN", "starting_structure": "a calculated one from the Alexandria database"}, "ground_state": {"method": "r²SCAN", "program": "our DFT code", "energy_above_hull_meV_per_atom": 19, "magnetic_order": "none"}, "notes_on_the_results": {"notes": ["By Löwdin's projections, Pd's d orbitals hold 9.37 electrons, and dxy + dx²−y² − (dxz + dyz)/2 − dz² is −0.03, with z along the axis of Vzz. These counts move charge from anions to cations, so they compare only between sites with like neighbours, and to about 0.03 electron. A positive imbalance makes Vzz more positive, but uneven p orbitals, which aren't counted, often outweigh it.", "At Sr and Sn, a coarser mesh of k-points may change the gradient by up to a quarter, or by 0.04 × 10²¹ V/m² where it is small.", "The remaining notes are on the crystal's structure and ground state.", "The crystal lies 19 meV per atom above another structure of this formula, one from Alexandria in space group P2_1/c."]}, "run_times": {"this_property": ["Our DFT code, r²SCAN single point with electric field gradients, 2 runs (12 atoms): 8 s (300 k-points) and 16 s (648 k-points) on 16 vCPUs (AMD EPYC).", "Our DFT code, r²SCAN single point (12 atoms, 300 k-points): 15 s on 16 vCPUs (AMD EPYC).", "Together these used 10 vCPU-minutes."]}}